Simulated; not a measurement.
{"formula": "HfMn6Ge6", "space_group": "P6/mmm", "property": "dilute substitutional solute", "of": {"solute": "Ga"}, "method": {"name": "r²SCAN supercell, relaxed in a fixed cell and corrected for its strain", "program": "dft", "known_error": "In pure non-magnetic metals, plain r²SCAN missed 22 measured heats of solution by 0.13 eV on average and up to 0.5, 32 changes of volume by 0.6 Å³ and up to 3.8, with transition metals' the worst, and 18 bindings with a vacancy by 0.07 eV and up to 0.2, and all three heats at saturation were 0.3 to 0.7 eV too high; no compound was checked; no magnet was checked in this functional."}, "notes": ["One atom of Ga took the place of one of Ge or Mn or Hf in an antiferromagnetic supercell of 104 atoms that repeats every 10.2 Å, and the atoms were relaxed in the fixed cell. Each of five unlike sites was calculated.", "An element's sites are numbered in the order in which the structure lists them.", "The values leave out spin–orbit coupling.", "The remaining notes are on the crystal's structure and ground state.", "r²SCAN can give a metal moments that are too large, or that the real one lacks, and can choose the wrong order."], "structure": {"cell": {"a": 5.092, "c": 8.13}, "sites": [["Hf", "1a", 0, 0, 0], ["Mn", "6i", 0.5, 0, 0.2492], ["Ge", "2c", "1/3", "2/3", 0], ["Ge", "2d", "1/3", "2/3", 0.5], ["Ge", "2e", 0, 0, 0.3387]], "relaxed_in": "r²SCAN", "starting_structure": "a calculated one from the Materials Project"}, "values": {"replaces": "Ge", "site": ["Ge", "2d", "1/3", "2/3", 0.5], "heat_of_solution_from_its_element_eV": -0.15, "chemical_potential_of_the_replaced_atom_for_that_heat_from_its_element_eV": 0.0, "heat_of_solution_at_saturation_eV": 0.02, "change_of_volume_Å3_per_solute_atom": 0.5, "solute_moment_μB": 0.1}, "ground_state": {"method": "r²SCAN", "program": "dft", "energy_above_hull_meV_per_atom": 6, "magnetic_order": "antiferromagnetic"}, "notes_on_the_results": {"notes": ["Its heat of solution on Ge2 is −0.15 eV, counted from α-Ga (space group Cmce), so dissolving it gives off heat. That is for the growth of the host that favours the solute most, with a chemical potential, counted from the element at 0 K, of 0.00 eV for Ge, in equilibrium with elemental Ge. The heat would be 0.02 eV on Ge1, 0.03 eV on Ge3, 1.18 eV on Mn and 1.83 eV on Hf, in the growth that favours each. At saturation the heat on Ge2 is 0.02 eV, with chemical potentials, counted from the elements at 0 K, of −0.16 eV for Ga and 0.00 eV for Ge, in equilibrium with elemental Ge, solid Mn₅Ge₃ from the Materials Project and solid MnGa from the Materials Project. With little or no cost even then, it may dissolve far beyond the dilute limit, or form a compound that isn't listed.", "With the Ga on Ge2, relaxing moves the nearest atoms: 6 Mn by 0.02 Å outwards; 3 Ge by 0.04 Å inwards. The Ga stays on the site, and as nearest neighbours has 6 Mn at 2.54 Å and 3 Ge at 2.90 Å. By the cell's stress and the host's bulk modulus, each atom of Ga would swell the crystal by 0.5 Å³, or 3% of a mean atom's volume. The Ga has a moment of 0.11 μB. A real solute's may fluctuate or be screened, which this calculation can't show, and its size and heat depend on it. The cell has a net moment of 0.12 μB, along the solute's.", "On Ge1 the Ga would change the volume by +0.4 Å³, has next to no moment, and has 6 Mn at 2.52 Å, 3 Ge at 2.89 Å and 3 Hf at 2.96 Å. On Ge3 it would change the volume by +0.3 Å³, has a moment of 0.10 μB, and has 1 Ge at 2.59 Å, 6 Mn at 2.68 Å and 1 Hf at 2.76 Å. On Mn it would change the volume by +7.1 Å³, has next to no moment, and has 4 Mn at 2.51 Å and 6 Ge at 2.60 to 2.78 Å. On Hf it would change the volume by +3.6 Å³, has next to no moment, and has 8 Ge at 2.65 to 2.98 Å and 12 Mn at 3.27 Å.", "No site between the atoms was calculated. Each cell was relaxed again after the Ga had been pushed 0.3 Å off its place, so that no symmetry could hold it. That gained no more than 0.02 eV. A lower form may still have been missed. Zero-point motion and the entropy of vibrations are left out."]}, "run_times": {"this_property": ["Choice of a supercell: 2 s on 16 vCPUs (AMD EPYC).", "r²SCAN single point (26 atoms, 576 k-points, spin-polarised): 2.2 min on 4 vCPUs (AMD EPYC 9R45).", "r²SCAN single point, 6 runs (spin-polarised): from 61 s (26 atoms, 576 k-points) to 11 min (104 atoms, 144 k-points) on 16 vCPUs (AMD EPYC), summing to 37 min.", "r²SCAN single point (104 atoms, 144 k-points, spin-polarised): 6.7 min on 32 vCPUs (AMD EPYC).", "r²SCAN relaxation in a fixed cell, 15 runs (104 atoms, 18 k-points, spin-polarised): from 2.8 min (3 steps) to 11 min (5 steps) on 16 vCPUs (AMD EPYC), summing to 80 min.", "Together these used 35 vCPU-hours.", "Its runs, timed or not, include those on the perfect crystal, but not any shared ones behind its elements' energies and its competing phases."]}}